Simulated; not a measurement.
{"formula": "WNi2Si3", "space_group": "Pmc2_1", "property": "relaxed structure and formation energy", "method": {"name": "r²SCAN", "program": "our DFT code", "known_error": "On alloys and other crystals with few anions or none in our tests, it missed measured formation enthalpies by 0.05 eV per atom and volumes by 1.5% on average. Its competing phases and elements may have used any of our builds. Put on one zero, their energies agreed within 0.13 meV per atom in nine of ten, but about one magnetic run in fifty ended in another state."}, "notes": ["A learned potential took the relaxation's first steps, and DFT finished it. No distortion of lower symmetry was looked for, except any that an order of spins or orbitals brings, so the crystal may be unstable against one.", "The values with spin–orbit coupling rest on a further run, with no atom moved. All the others leave it out. In our tests on six compounds, our DFT code and VASP differed by 0.01 eV per atom on average in the coupling's effect on the formation energy.", "The hull is built from a list of measured and predicted phases of these elements, in the same method. Most of those were relaxed by a learned potential and then loosely by DFT, which in a few left the potential's cell as it was.", "In our tests the cohesive energies of 22 transition metals missed by 0.4 eV per atom on average, and a compound carries its elements' errors in proportion.", "The states at the Fermi level are averaged over about 0.1 eV.", "A label such as Ni1 counts that element's sites, in the structure's order.", "The formation energy is relative to bcc W, ferromagnetic fcc Ni and diamond Si.", "Our list of phases has no other structure of this formula, so none was compared."], "structure": {"cell": {"a": 3.433, "b": 8.637, "c": 5.182}, "sites": [["W", "2a", 0, 0.1036, 0], ["Ni", "2a", 0, 0.2269, 0.4959], ["Ni", "2b", 0.5, 0.4614, 0.5212], ["Si", "2a", 0, 0.3908, 0.839], ["Si", "2b", 0.5, 0.0887, 0.6502], ["Si", "2b", 0.5, 0.2864, 0.1929]], "relaxed_in": "r²SCAN", "before_relaxation": {"source": "a calculated one from the Alexandria database", "space_group": "Pmc2_1", "cell": {"a": 3.466, "b": 8.68, "c": 5.222}, "sites": [["W", "2a", 0, 0.1033, 0], ["Ni", "2a", 0, 0.2267, 0.4947], ["Ni", "2b", 0.5, 0.4608, 0.5229], ["Si", "2a", 0, 0.3913, 0.8392], ["Si", "2b", 0.5, 0.0888, 0.6513], ["Si", "2b", 0.5, 0.2854, 0.1935]]}}, "values": {"formation_energy_eV_per_atom": -0.374, "energy_above_hull_meV_per_atom": 47, "cohesive_energy_eV_per_atom": 5.59, "band_gap_eV": 0.0, "states_at_fermi_level_per_eV_per_atom": 0.21, "unenhanced_sommerfeld_coefficient_mJ_per_K2_per_mol_of_atoms": 0.48, "density_g_per_cm3": 8.33, "volume_Å3_per_atom": 12.8, "magnetic_order": "none", "formation_energy_with_spin_orbit_eV_per_atom": -0.363, "band_gap_with_spin_orbit_eV": 0.0, "states_at_fermi_level_with_spin_orbit_per_eV_per_atom": 0.21, "dimensions_of_bonding": 3, "is_polar": true, "nearest_neighbours_Å": {"Ni–Si": 2.24, "W–Si": 2.5}, "neighbours": {"W": "7 Si at 2.50 to 2.62 Å, 3 Ni (1 at 2.78, 1 at 2.82 and 1 at 2.85 Å) and 2 W at 3.15 Å", "Ni1": "5 Si (2 at 2.24, 1 at 2.27 and 2 at 2.38 Å), 2 Ni at 2.66 Å and 3 W (1 at 2.78, 1 at 2.82 and 1 at 2.85 Å)", "Ni2": "6 Si at 2.28 to 2.46 Å and 4 Ni (2 at 2.66 and 2 at 2.68 Å)", "Si1": "5 Ni (1 at 2.27, 2 at 2.34 and 2 at 2.46 Å), 1 W at 2.62 Å and 2 Si at 2.67 Å", "Si2": "2 Ni at 2.24 Å (100° apart) and 4 W (2 at 2.50 and 2 at 2.51 Å)", "Si3": "4 Ni (1 at 2.28, 1 at 2.35 and 2 at 2.38 Å), 2 W at 2.54 Å and 2 Si at 2.67 Å"}, "lowest_mixture_of_other_formulas": [{"formula": "NiSi", "space_group": "Pnma", "share_of_atoms": 0.5, "formation_energy_eV_per_atom": -0.475, "structure_is_from": "the Materials Project"}, {"formula": "WSi2", "space_group": "I4/mmm", "share_of_atoms": 0.25, "formation_energy_eV_per_atom": -0.312, "structure_is_from": "the Materials Project"}, {"formula": "WNiSi", "space_group": "Cmcm", "share_of_atoms": 0.25, "formation_energy_eV_per_atom": -0.421, "structure_is_from": "our own calculations"}], "energy_above_that_mixture_meV_per_atom": 47}, "notes_on_the_results": {"notes": ["No lower state came from starting with parallel spins."]}, "run_times": {"relaxation_and_ground_state": ["The learned potential PET-OMat, first guess at the structure, which DFT may not use (12 atoms): 13 s on 4 vCPUs (AMD EPYC).", "Our DFT code, r²SCAN single point, 5 runs (12 atoms): from 12 s (210 k-points, light settings) to 31 s (560 k-points) on 4 vCPUs (AMD EPYC), summing to 1.7 min.", "Our DFT code, r²SCAN relaxation, 2 runs (12 atoms, 5 steps): 12 s (240 k-points) and 22 s (560 k-points) on 16 vCPUs (AMD EPYC).", "Our DFT code, r²SCAN single point with band energies (12 atoms, 288 k-points, bands at 254 k-points): 16 s on 16 vCPUs (AMD EPYC).", "Our DFT code, r²SCAN single point with density of states (12 atoms, 162 k-points, 1,296-point k-mesh for the density of states): 14 s on 16 vCPUs (AMD EPYC).", "Our DFT code, r²SCAN+SOC single point with density of states (12 atoms, 162 k-points, 1,296-point k-mesh for the density of states): 45 s on 16 vCPUs (AMD EPYC).", "Together these used 37 vCPU-minutes."]}}